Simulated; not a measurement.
{"conductor": "Mo (bcc)", "grain_boundary": "asymmetric 40.5° boundary (5 -14 3)/(-5 -13 6) (Σ23)", "guest": "C", "series": ["One C atom in each repeat of the asymmetric 40.5° boundary (5 -14 3)/(-5 -13 6) (Σ23) of Mo (bcc)"], "method_of_the_energies": "Plane-wave PAW DFT in our DFT code, at 0 K, without vibrations or spin–orbit coupling. The periodic cell has 288 atoms, and two boundaries about 15 Å apart, which an inversion makes alike. r²SCAN relaxed its atoms (to 0.015 eV/Å, on a coarser mesh, and without the program's test for saddles) and its third vector. The energies are single points on a mesh of 14 k-points in the whole zone, in a single layer along the normal, with a Gaussian smearing of 0.15 eV extrapolated to none, and with the search for lower electronic states on. Those in PBEsol and RPBE are on r²SCAN's structures, scaled evenly to each method's own bulk volume. The plane waves fade out smoothly around 540 eV in r²SCAN, 510 eV in PBEsol and 510 eV in RPBE. The segregation energy is the cost of moving the guest to the boundary from the perfect crystal, so a negative one favours the boundary. In the perfect crystal the guest has the lowest of 2 forms that r²SCAN relaxed, in holes that a learned potential proposed or in an atom's place. That cell is fixed, and has 144 sites and 64 k-points. Any of the host's atoms that are gained or lost count at the bulk's energy. The clean boundary has the same cutoffs and k-points.", "method_of_the_resistance": "Landauer transmission at zero bias between two semi-infinite perfect crystals, from plane-wave PAW DFT in our DFT code, in r²SCAN, PBEsol and LAK (the meta-GGA of Lebeda, Aschebrock and Kümmel), all on one structure. The junction's potential comes from a slab of 433 atoms, with about 15 Å or more of each crystal, k-points that span 38 Å or more, a Gaussian smearing of 0.1 eV and no search for lower electronic states. Each crystal's potential comes from a bulk run of its own. The plane waves fade out smoothly around 540 eV in r²SCAN, 510 eV in PBEsol and 570 eV in LAK. The conductance per area, G, is averaged over the electrons' energies at 300 K, with the atoms at rest, and is summed over 42 inequivalent k-points in r²SCAN, on a fixed mesh of 10×8. With G₁ and G₂ the perfect crystals' ballistic conductances, the specific resistance is 1/G − (1/G₁ + 1/G₂)/2, a formula that takes the arriving electrons' directions to be randomised. 1 fΩ m² is 10⁻¹⁵ Ω m². The junction is one boundary of the periodic cell, cut midway to the next on each side, and not relaxed again. The program's second, refined self-consistent run was left out.", "structure_found_by": "The clean boundary is the lowest that r²SCAN relaxed after a search on learned potentials. The learned potential PET-MAD relaxed one C atom in each of 262 of the boundary's holes, which gave 82 unlike sites that lie within 4 Å of its plane and beside a disturbed atom. This series takes that potential's three lowest, and others spread evenly over its ranks. This one was number 25 from the lowest, and r²SCAN relaxed it, with no annealing. The guests repeat with the cell.", "tests": "For three lone O and C atoms at such boundaries in Ru and Cu, finer meshes at the boundary changed the segregation energy by at most 0.025 eV (2.5%). A finer sum over k-points, with 15 Å of each crystal in place of 11, changed the added resistance by at most 3% of itself. Thicker grains weren't tested with a guest. Without one, grains about 1.7 times as thick changed the resistance by 7% in MoSi2, by 4% in Cu and by under 2% in seven other conductors. On 15 ordered grain boundaries in 11 conductors, 25 Å of each crystal in the slab changed the resistance by at most 0.5%. As a second code, SIESTA with TBtrans repeated 21 of our smaller general boundaries and faults in PBEsol, on the same structures and by the same formula. Of those, 9 had guests, and all were drawn at random. Our DFT code's whole resistance differed from SIESTA's by a median 0.9%, and by at most 19%.", "lab_check": "We found no usable measurement of what a known amount of an impurity adds to a boundary's resistance. On elemental metals' clean boundaries this method missed its lab check, as in earlier studies, since real polycrystals resisted up to several times as much. These energies haven't been compared with measurements.", "geometry": {"chosen": "At random, from the boundaries with unlike planes on the two sides that fit a small periodic cell, are turned by over 15° and lie over 10° from a symmetric one, leaving out those near Σ3 to Σ11. It stands for a general boundary, but isn't a draw from a real film's.", "lower grain": {"plane": "(5 -14 3)", "along_x": "[-1 -1 -3]"}, "upper grain": {"plane": "(-5 -13 6)", "along_x": "[-1 -1 -3]"}, "disorientation_deg": 40.5, "that_smallest_equivalent_rotation's_axis_from_the_boundary's_normal_deg": 90, "sigma": 23, "largest_strain_of_either_grain_in_the_plane_percent": 0.0, "r²SCAN_lattice_constants_A": [3.151, 3.151, 3.151]}, "guests_per_nm2": 0.66, "segregation_energy_eV": {"r²SCAN": -1.58, "PBEsol": -1.6, "RPBE": -1.49}, "resistance": {"r²SCAN": {"specific_resistance_fOhm_m2": 0.998, "conductance_per_fOhm_m2": 0.5497, "perfect_crystal's_ballistic_conductance_per_fOhm_m2": {"lower grain": 1.23, "upper grain": 1.21}, "percent_of_channels_reflected": {"lower grain": 55.2, "upper grain": 54.5}, "percent_that_must_reflect_for_want_of_a_channel_at_the_same_wavevector_of_this_cell": {"lower grain": 4.0, "upper grain": 3.0}, "change_in_the_resistance_on_every_other_k_point_percent": 1.5}, "PBEsol": {"specific_resistance_fOhm_m2": 0.954, "conductance_per_fOhm_m2": 0.5714, "perfect_crystal's_ballistic_conductance_per_fOhm_m2": {"lower grain": 1.26, "upper grain": 1.25}, "percent_of_channels_reflected": {"lower grain": 54.8, "upper grain": 54.3}, "percent_that_must_reflect_for_want_of_a_channel_at_the_same_wavevector_of_this_cell": {"lower grain": 4.0, "upper grain": 3.0}, "change_in_the_resistance_on_every_other_k_point_percent": 0.4}, "LAK": {"specific_resistance_fOhm_m2": 1.06, "conductance_per_fOhm_m2": 0.5239, "perfect_crystal's_ballistic_conductance_per_fOhm_m2": {"lower grain": 1.18, "upper grain": 1.16}, "percent_of_channels_reflected": {"lower grain": 55.7, "upper grain": 54.9}, "percent_that_must_reflect_for_want_of_a_channel_at_the_same_wavevector_of_this_cell": {"lower grain": 4.0, "upper grain": 3.0}, "change_in_the_resistance_on_every_other_k_point_percent": 1.4}}, "its_range_across_methods_as_percent_of_their_mean": 10.1, "resistivity_that_one_such_boundary_across_a_line_every_10_nm_would_add_uOhm_cm": {"r²SCAN": 9.98, "PBEsol": 9.54, "LAK": 10.6}, "the_clean_boundary": {"r²SCAN_energy_J_m2": 2.13, "specific_resistance_fOhm_m2": {"r²SCAN": 0.928, "PBEsol": 0.891, "LAK": 0.975}}, "added_resistance": {"fOhm_m2": {"r²SCAN": 0.07, "PBEsol": 0.063, "LAK": 0.08}, "as_percent_of_the_clean": {"r²SCAN": 7.6, "PBEsol": 7.0, "LAK": 8.2}, "agreement": "Every method has the resistance rise.", "fOhm_m2_on_every_other_k_point": {"r²SCAN": 0.075, "PBEsol": 0.064, "LAK": 0.085}}, "the_boundary": {"about": "In r²SCAN, against the perfect crystal with as many atoms. An atom is disturbed if its dozen or so nearest neighbours lie, as a root mean square, over 0.27 Å from their places on either side. Those counts, the distances and the holes are of the host's atoms alone. A guest's neighbours reach to 1.25 times its shortest bond to another element, allowing for the atoms' sizes.", "guests": [{"height_over_the_boundary's_plane_A": -2.2, "neighbours_A": [["Mo", 2.0], ["Mo", 2.06], ["Mo", 2.12], ["Mo", 2.17], ["Mo", 2.21], ["Mo", 2.23]], "Voronoi_volume_A3": 9.9, "Bader_charge_e": -1.55}], "the_guest_in_the_bulk": {"sort": "an added atom", "neighbours_A": [["Mo", 1.95], ["Mo", 1.95], ["Mo", 2.18], ["Mo", 2.18], ["Mo", 2.18], ["Mo", 2.18]], "Voronoi_volume_A3": 9.2, "Bader_charge_e": -1.56}, "farthest_that_a_host_atom_moved_A": 0.6, "with_the_guests": {"repeat's_area_A2": 150.6, "excess_volume_A3_per_A2": 0.25, "disturbed_atoms_per_nm2": 35.2, "thickness_of_their_layer_A": 6.2, "change_in_pairs_within_3.8_A_per_nm2": {"Mo–Mo": -11.3}, "shortest_distances_A": {"Mo–Mo": {"here": 2.42, "in_the_bulk": 2.73}}, "roomiest_hole's_distance_to_its_atoms_A": {"here": 2.11, "in_the_bulk": 1.76}}, "clean": {"repeat's_area_A2": 150.6, "excess_volume_A3_per_A2": 0.23, "disturbed_atoms_per_nm2": 34.5, "thickness_of_their_layer_A": 5.6, "change_in_pairs_within_3.8_A_per_nm2": {"Mo–Mo": -10.6}, "shortest_distances_A": {"Mo–Mo": {"here": 2.42, "in_the_bulk": 2.73}}, "roomiest_hole's_distance_to_its_atoms_A": {"here": 2.12, "in_the_bulk": 1.76}}}, "structure": {"repeat_in_the_plane_A": [[10.4499, 0.0, 0.0], [0.95, 14.4074, 0.0]], "lower_crystal": {"fills_the_heights_below_A": 0.0, "vectors_A": [[-5.225, 0.0, 0.0], [-0.95, -14.4074, 0.0], [0.475, -5.1992, 0.2078]], "atoms_A": [["Mo", 10.687, 9.803, -0.104]]}, "atoms_between_A": [["Mo", 0.711, 4.615, 0.058], ["Mo", 5.934, 4.617, 0.062], ["Mo", 2.138, 13.811, 0.322], ["Mo", 7.369, 13.805, 0.335], ["Mo", 7.835, 8.607, 0.535], ["Mo", 2.607, 8.615, 0.538], ["Mo", 3.087, 3.428, 0.687], ["Mo", 8.317, 3.42, 0.697], ["Mo", 4.509, 12.611, 0.946], ["Mo", 9.741, 12.608, 0.979], ["Mo", 4.985, 7.421, 1.155], ["Mo", 10.211, 7.422, 1.156], ["Mo", 0.238, 2.239, 1.31], ["Mo", 5.467, 2.237, 1.318], ["Mo", 6.882, 11.415, 1.594], ["Mo", 1.654, 11.417, 1.605], ["Mo", 7.359, 6.239, 1.762], ["Mo", 2.131, 6.243, 1.761], ["Mo", 2.625, 1.04, 1.935], ["Mo", 7.856, 1.024, 1.971], ["Mo", 4.027, 10.229, 2.218], ["Mo", 9.246, 10.232, 2.238], ["Mo", 9.736, 5.056, 2.373], ["Mo", 4.513, 5.059, 2.377], ["Mo", 5.943, 14.25, 2.566], ["Mo", 11.174, 14.245, 2.594], ["Mo", 6.407, 9.049, 2.858], ["Mo", 1.178, 9.061, 2.864], ["Mo", 1.662, 3.87, 2.95], ["Mo", 6.884, 3.862, 2.955], ["Mo", 3.124, 13.04, 3.22], ["Mo", 8.298, 13.035, 3.245], ["Mo", 8.769, 7.862, 3.44], ["Mo", 3.542, 7.874, 3.441], ["Mo", 4.052, 2.675, 3.575], ["Mo", 9.28, 2.668, 3.58], ["Mo", 5.427, 11.848, 3.867], ["Mo", 10.652, 11.89, 3.951], ["Mo", 5.941, 6.663, 4.057], ["Mo", 0.714, 6.666, 4.057], ["Mo", 1.212, 1.506, 4.185], ["Mo", 6.441, 1.481, 4.203], ["Mo", 7.814, 10.664, 4.527], ["Mo", 2.596, 10.681, 4.539], ["Mo", 3.06, 5.483, 4.656], ["Mo", 8.283, 5.471, 4.658], ["Mo", 3.63, 0.29, 4.837], ["Mo", 8.813, 0.207, 4.909], ["Mo", 4.951, 9.486, 5.126], ["Mo", 10.169, 9.467, 5.133], ["Mo", 10.692, 4.29, 5.27], ["Mo", 5.468, 4.284, 5.275], ["Mo", 1.917, 13.593, 5.406], ["Mo", 6.845, 13.508, 5.422], ["Mo", 2.623, 3.124, 5.761], ["Mo", 7.848, 3.106, 5.761], ["Mo", 7.313, 8.261, 5.803], ["Mo", 2.093, 8.278, 5.813], ["C", 10.52, 12.867, 5.946], ["Mo", 9.741, 7.077, 6.214], ["Mo", 4.51, 7.091, 6.216], ["Mo", 3.986, 12.349, 6.399], ["Mo", 4.969, 1.884, 6.467], ["Mo", 10.209, 1.905, 6.473], ["Mo", 0.954, 11.113, 6.732], ["Mo", 6.217, 11.066, 6.756], ["Mo", 8.783, 12.436, 6.834], ["Mo", 6.804, 5.915, 7.109], ["Mo", 1.581, 5.911, 7.115], ["Mo", 7.419, 0.881, 7.159], ["Mo", 2.279, 0.877, 7.159], ["Mo", 3.546, 9.817, 7.401], ["Mo", 8.785, 9.778, 7.411], ["Mo", 9.108, 4.577, 7.542], ["Mo", 3.893, 4.576, 7.543], ["Mo", 11.184, 13.985, 7.733], ["Mo", 6.007, 13.885, 7.784], ["Mo", 1.424, 3.245, 8.019], ["Mo", 6.647, 3.231, 8.022], ["Mo", 6.003, 8.947, 8.28], ["Mo", 0.773, 8.956, 8.283], ["Mo", 4.171, 6.917, 8.659], ["Mo", 9.399, 6.917, 8.66], ["Mo", 2.199, 11.641, 8.906], ["Mo", 7.388, 11.594, 9.029], ["Mo", 4.016, 1.947, 9.184], ["Mo", 3.511, 13.886, 9.191], ["Mo", 9.23, 1.961, 9.193], ["Mo", 8.728, 13.925, 9.235], ["Mo", 10.585, 4.409, 9.7], ["Mo", 5.368, 4.413, 9.702], ["Mo", 1.562, 6.618, 9.821], ["Mo", 6.791, 6.622, 9.824], ["Mo", 4.571, 11.155, 9.898], ["Mo", 9.798, 11.149, 9.926], ["Mo", 3.064, 8.869, 9.937], ["Mo", 8.292, 8.869, 9.96], ["Mo", 11.153, 13.5, 10.354], ["Mo", 1.155, 1.462, 10.366], ["Mo", 6.377, 1.476, 10.391], ["Mo", 5.929, 13.509, 10.391], ["Mo", 2.585, 3.763, 10.693], ["Mo", 7.807, 3.77, 10.704], ["Mo", 3.951, 6.081, 11.096], ["Mo", 9.179, 6.082, 11.1], ["Mo", 5.414, 8.399, 11.177], ["Mo", 10.643, 8.396, 11.179], ["Mo", 1.656, 10.666, 11.297], ["Mo", 6.872, 10.655, 11.353], ["Mo", 3.076, 13.009, 11.576], ["Mo", 8.305, 13.004, 11.6], ["Mo", 3.532, 0.954, 11.722], ["Mo", 8.769, 0.961, 11.735], ["Mo", 4.947, 3.238, 12.028], ["Mo", 10.176, 3.239, 12.029], ["Mo", 1.148, 5.581, 12.287], ["Mo", 6.373, 5.584, 12.289], ["Mo", 2.571, 7.896, 12.456], ["Mo", 7.797, 7.89, 12.467], ["Mo", 4.015, 10.209, 12.576], ["Mo", 9.256, 10.207, 12.587], ["Mo", 10.669, 12.51, 12.762], ["Mo", 5.434, 12.512, 12.772], ["Mo", 0.691, 0.444, 12.983], ["Mo", 5.921, 0.449, 12.998], ["Mo", 2.094, 2.74, 13.197], ["Mo", 7.321, 2.743, 13.205], ["Mo", 3.518, 5.051, 13.492], ["Mo", 8.747, 5.053, 13.499], ["Mo", 4.941, 7.391, 13.693], ["Mo", 10.17, 7.391, 13.697], ["Mo", 1.158, 9.701, 13.85], ["Mo", 6.382, 9.701, 13.856], ["Mo", 2.59, 12.016, 14.02], ["Mo", 7.82, 12.019, 14.032], ["Mo", 4.021, 14.357, 14.248], ["Mo", 9.249, 14.358, 14.253], ["Mo", 4.477, 2.242, 14.481], ["Mo", 9.705, 2.245, 14.488], ["Mo", 5.903, 4.559, 14.734], ["Mo", 0.677, 4.559, 14.737], ["Mo", 2.099, 6.88, 14.942], ["Mo", 7.328, 6.882, 14.944], ["Mo", 3.528, 9.199, 15.106], ["Mo", 8.756, 9.197, 15.11]], "upper_crystal": {"fills_the_heights_above_A": 15.212, "vectors_A": [[-5.225, 0.0, 0.0], [-0.95, -14.4074, 0.0], [1.425, 2.3177, 0.2078]], "atoms_A": [["Mo", 8.754, 9.198, 15.108]]}}, "run_times": ["relaxations of the guest in the boundary's holes, on the learned potential PET-MAD (288 atoms): 974 s on 32 vCPUs (AMD EPYC).", "r²SCAN relaxation of the boundary with its guest, in our DFT code (288 atoms): 25 s on one H200.", "r²SCAN single points of the grains' perfect crystals, in our DFT code, 2 runs (1 atoms): 8 to 12 s each on one H200.", "r²SCAN relaxation of the clean boundary, in our DFT code (286 atoms): 16 s on one H200.", "relaxations of the guest in the perfect crystal's holes, on the learned potential PET-MAD (145 atoms): 44 s on 32 vCPUs (AMD EPYC).", "r²SCAN relaxation of the guest in the perfect crystal, in our DFT code, 2 runs (144 to 145 atoms): 14 to 24 s each on one H200.", "r²SCAN single point of the perfect supercell, in our DFT code, 2 runs (144 atoms): 8 to 79 s each on one H200.", "r²SCAN single point of the guest in the perfect crystal, in our DFT code (145 atoms): 89 s on one H200.", "PBEsol relaxation of the bulk, in our DFT code (1 atoms): 7 s on 16 vCPUs (AMD EPYC).", "PBEsol single point of the guest in the perfect crystal, in our DFT code (145 atoms): 55 s on one H200.", "PBEsol single point of the perfect supercell, in our DFT code (144 atoms): 38 s on one H200.", "RPBE relaxation of the bulk, in our DFT code (1 atoms): 9 s on 16 vCPUs (AMD EPYC).", "RPBE single point of the guest in the perfect crystal, in our DFT code (145 atoms): 60 s on one H100.", "RPBE single point of the perfect supercell, in our DFT code (144 atoms): 38 s on one H200.", "r²SCAN single point of the bicrystal with its guests, in our DFT code (288 atoms): 174 s on one H200.", "PBEsol single point of the bicrystal with its guests, in our DFT code (288 atoms): 92 s on one H200.", "PBEsol single points of the grains' perfect crystals, in our DFT code (1 atoms): 18 s on one H200.", "RPBE single point of the bicrystal with its guests, in our DFT code (288 atoms): 87 s on one H200.", "RPBE single points of the grains' perfect crystals, in our DFT code (1 atoms): 10 s on one H200.", "r²SCAN single point of the bicrystal, in our DFT code (286 atoms): 163 s on one H200.", "PBEsol single point of the bicrystal, in our DFT code (286 atoms): 86 s on one H200.", "RPBE single point of the bicrystal, in our DFT code (286 atoms): 91 s on one H200.", "r²SCAN transmission in our DFT code, 2 runs (432 to 433 atoms): 549 to 554 s each on one H200.", "PBEsol transmission in our DFT code, 2 runs (432 to 433 atoms): 517 to 567 s each on one H200.", "LAK transmission in our DFT code, 2 runs (432 to 433 atoms): 600 to 610 s each on one H200.", "r²SCAN relaxation of the boundary with its guests taken out again, in our DFT code (286 atoms): 26 s on one H200."]}